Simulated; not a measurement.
{"formula": "Y2AgCuO4", "space_group": "P-6m2", "property": "electric field gradients and quadrupole couplings", "method": {"name": "r²SCAN", "program": "dft", "known_error": "In our tests on 74 crystals, 83 quadrupole couplings of various elements lay typically 10% from the measured ones, and within 25% four times in five, though small ones can be far off."}, "notes": ["The gradients are for atoms at rest. Vzz is the tensor's principal value of largest size. A coupling is the size of eQVzz/h, for the isotope's tabulated quadrupole moment Q (Stone, IAEA, INDC(NDS)-0833, 2021). A site's number counts its element's sites in the structure's order.", "The remaining notes are on the crystal's structure and ground state.", "r²SCAN binds monovalent Cu in oxides too weakly against divalent Cu and the metal, by about 0.1 eV for each Cu atom in our test against measurement. So it makes Cu₂O unstable against CuO and Cu, though the real one is stable.", "r²SCAN puts Cu's and Ag's filled d levels too high, so such a compound's gap is typically 0.8 to 1.5 eV too narrow, and can close."], "structure": {"cell": {"a": 3.518, "c": 11.87}, "sites": [["Ag", "1a", 0, 0, 0], ["Y", "2h", "1/3", "2/3", 0.2607], ["Cu", "1f", "2/3", "1/3", 0.5], ["O", "2g", 0, 0, 0.1734], ["O", "2i", "2/3", "1/3", 0.3476]], "relaxed_in": "r²SCAN", "starting_structure": "a calculated one from the Open Quantum Materials Database"}, "values": {"sites": {"Ag": {"Vzz_1e21_V_per_m2": -20.8, "asymmetry": 0.0}, "Y": {"Vzz_1e21_V_per_m2": 11.7, "asymmetry": 0.0}, "Cu": {"Vzz_1e21_V_per_m2": -9.02, "asymmetry": 0.0, "Vzz_axis": "along c (towards a neighbouring O)", "isotope": "63Cu", "quadrupole_coupling_size_MHz": 48.0, "highest_NQR_line_MHz": 24.0}, "O1": {"Vzz_1e21_V_per_m2": 6.19, "asymmetry": 0.0, "isotope": "17O", "quadrupole_coupling_size_MHz": 3.83, "highest_NQR_line_MHz": 1.15}, "O2": {"Vzz_1e21_V_per_m2": 4.64, "asymmetry": 0.0, "isotope": "17O", "quadrupole_coupling_size_MHz": 2.87, "highest_NQR_line_MHz": 0.861}}}, "ground_state": {"method": "r²SCAN", "program": "dft", "energy_above_hull_meV_per_atom": 76, "magnetic_order": "none"}, "notes_on_the_results": {"notes": ["By Löwdin's projections, Cu's d orbitals hold 9.63 electrons, and dxy + dx²−y² − (dxz + dyz)/2 − dz² is +0.33, with z along the axis of Vzz. These counts move charge from anions to cations, so they compare only between sites with like neighbours, and to about 0.03 electron. A positive imbalance makes Vzz more positive, but uneven p orbitals, which aren't counted, often outweigh it."]}, "run_times": {"this_property": ["r²SCAN single point with electric field gradients (8 atoms, 484 k-points): 15 s on 4 vCPUs (AMD EPYC).", "r²SCAN single point (8 atoms, 484 k-points): 16 s on 4 vCPUs (AMD EPYC).", "Together these used 2.1 vCPU-minutes."]}}